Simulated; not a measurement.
{"formula": "Ba3Sb2O", "space_group": "Pbam", "property": "point defect", "of": {"defect": "Ba vacancy", "site": ["Ba", "4g", 0.0289, 0.1734, 0]}, "method": {"name": "HSE06 supercell at one k-point, with the atoms held where r²SCAN+rVV10 left them after a search in PBEsol, and corrected for its size", "program": "VASP 6.6.1, with our DFT code for the band gap and the permittivities, and pydefect 0.10.1 for the correction"}, "notes": ["Charges from +2 to −2 were calculated, in a supercell of 48 atoms whose images lie 10.2 Å apart. There, at one mean-value k-point, away from Γ, VASP relaxed nine defect structures with PBEsol, and then, with r²SCAN+rVV10, the best at each charge that the defect held. A relaxation stops, often at its first step in the second functional, once it is predicted to gain under 4 meV more in the first or 8 meV in the second, and that gain is counted. One that runs out of steps may have up to 50 meV left. The size correction (after Kumagai and Oba) uses a static permittivity of 15.3 to 17.3 by axis. Of three sites it is on the one that is lowest at a charge of 0, by 0.12 and 0.42 eV in PBEsol. Its other charges were started only there, and on another site its levels may differ.", "The remaining notes are on the crystal's structure and ground state.", "Without spin–orbit coupling, a narrow gap in r²SCAN+rVV10 of a compound of Sb, Te, Hg or Tl can be too wide as well as too narrow."], "caution": "Some of these results are doubtful; see the notes after them.", "values": {"stable_charges": null, "transition_levels": null}, "structure": {"cell": {"a": 12.45, "b": 12.689, "c": 5.087}, "sites": [["Ba", "4g", 0.0289, 0.1734, 0], ["Ba", "4g", 0.1812, 0.5157, 0], ["Ba", "4h", 0.2445, 0.7391, 0.5], ["Sb", "4h", 0.0121, 0.3879, 0.5], ["Sb", "4h", 0.1121, 0.9785, 0.5], ["O", "4g", 0.2299, 0.1942, 0]], "relaxed_in": "r²SCAN+rVV10", "starting_structure": "a measured one from the Crystallography Open Database"}, "ground_state": {"method": "r²SCAN+rVV10", "program": "our DFT code", "energy_above_hull_meV_per_atom": 0, "magnetic_order": "none"}, "notes_on_the_results": {"notes": ["VASP then ran HSE06 on two of the defect's structures and on the perfect cell, with the atoms held. Those are the states that were stable in r²SCAN or might become so, and the hybrid hasn't tested any other charge. The valence-band top is the perfect cell's highest level, moved by r²SCAN's step from its k-point to the true top, and the gap of 1.0 eV is HSE06's by our DFT code. These values leave out spin–orbit coupling, which narrows the ground state's gap by 0.05 eV.", "Its levels in HSE06 aren't settled, since not every run finished soundly.", "Counting from the valence-band top, the study from r²SCAN+rVV10's energies, in the same gap, has (0/−1) not settled; (−1/−2) not settled. Not all of that study's levels are settled.", "These further numbers aren't settled. HSE06 has only a state at a charge of −2, and so no level."], "on_the_method": {"known_error": "This sort of defect wasn't checked systematically, but donors' levels deeper than 0.1 eV were 0.3 eV from measured ones on average, and anion vacancies' 0.5 eV."}}, "run_times": {"this_property": ["Our DFT code, r²SCAN single point (24 atoms, 12 k-points): 23 s on 4 vCPUs (AMD EPYC).", "Our DFT code, r²SCAN single point (24 atoms, 72 k-points): 17 s on 16 vCPUs (AMD EPYC).", "Our DFT code, r²SCAN single point with band energies, 4 runs (24 atoms, 32 k-points): from 22 s (bands at 34 k-points) to 46 s (bands at 67 k-points) on 16 vCPUs (AMD EPYC), summing to 1.9 min.", "Our DFT code, HSE06 single point with band energies (24 atoms, 8 k-points, bands at 4 k-points): 3.8 min on 32 vCPUs (AMD EPYC).", "Our DFT code, r²SCAN single point with band energies (24 atoms, 32 k-points, bands at 4 k-points): 16 s on 16 vCPUs (AMD EPYC).", "Our DFT code, r²SCAN DFPT Γ-point phonons, permittivity and Born charges with their ground state (24 atoms, 72 k-points, further k-points of its own for the field's response): 7.5 min on 16 vCPUs (AMD EPYC).", "pydefect, finite-size charge corrections, 9 runs: 2 s each on 4 vCPUs (AMD EPYC), summing to 18 s.", "Its runs, timed or not, include those on the perfect crystal, and the semilocal search for the defect's structures."]}}